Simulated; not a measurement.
{"material": "amorphous As₃₉Sb₁₆Ge₈Te₃₇", "nominal_atomic_percent": {"As": 39.0, "Ge": 8.0, "Sb": 16.0, "Te": 37.0}, "how_its_cells_were_made": "A learned potential (a NEP) cooled 6 melts of about 100 atoms (starting temperature 1200 K) at 0.7 K/ps, under 0.3 GPa, and another, PET-MAD, annealed them. VASP, in r²SCAN+rVV10 without spin, then relaxed each glass's atoms and volume at 0 K. The melts were cooled under a load, which was chosen to bring six trial glasses near their measured densities. So fast a quench leaves more disorder than a real glass has, and the composition may really crystallise or unmix.", "cell": "Number 6 of 6. One cell's values scatter about the glass's.", "atoms_in_the_cell": {"As": 40, "Ge": 8, "Sb": 16, "Te": 38}, "structure": {"method": "A learned potential's quench, last relaxed in r²SCAN+rVV10 by our DFT code.", "cubic_cell_side_angstrom": 14.669, "positions_angstrom": {"As": [[7.8, 3.2, 0.26], [3.14, 5.18, 7.57], [12.69, 6.52, 9.2], [9.35, 6.59, 10.32], [8.91, 4.45, 11.52], [4.16, 8.64, 1.24], [11.71, 0.29, 2.64], [10.57, 5.42, 8.4], [1.05, 0.05, 3.63], [5.3, 12.11, 13.95], [8.43, 10.27, 0.93], [14.25, 7.6, 13.34], [3.15, 3.26, 4.25], [12.07, 6.41, 13.08], [13.69, 14.48, 1.17], [2.48, 6.04, 14.33], [14.11, 13.11, 9.93], [7.04, 14.55, 12.08], [7.55, 12.29, 12.98], [0.16, 2.75, 13.36], [12.5, 0.05, 13.65], [8.02, 4.66, 6.06], [0.16, 6.05, 0.61], [5.54, 11.69, 3.12], [11.47, 7.7, 11.04], [10.33, 6.96, 6.39], [5.79, 13.93, 10.04], [9.32, 4.94, 13.94], [0.24, 1.24, 5.67], [2.91, 12.48, 5.47], [14.66, 0.42, 12.49], [8.35, 13.27, 6.53], [5.93, 10.47, 0.99], [0.54, 12.5, 4.63], [9.02, 8.83, 13.64], [4.08, 13.39, 2.06], [0.42, 12.22, 7.87], [11.04, 7.93, 0.19], [4.1, 4.84, 1.07], [3.49, 14.52, 4.19]], "Ge": [[1.81, 10.65, 9.17], [12.09, 8.28, 7.54], [12.88, 10.99, 10.29], [12.57, 0.8, 4.93], [7.96, 14.18, 8.84], [7.48, 9.84, 5.85], [7.26, 2.38, 6.66], [4.03, 10.56, 12.57]], "Sb": [[5.38, 1.93, 9.85], [4.9, 0.58, 13.59], [2.45, 3.9, 12.59], [12.79, 8.58, 3.59], [12.35, 5.95, 4.83], [9.84, 2.89, 3.12], [1.51, 3.29, 8.7], [6.06, 6.37, 6.9], [8.93, 8.32, 2.75], [3.06, 2.38, 1.66], [0.51, 3.66, 4.51], [13.08, 9.69, 14.61], [3.23, 6.99, 9.54], [12.03, 14.55, 8.87], [11.64, 2.57, 13.97], [3.5, 9.94, 3.61]], "Te": [[5.81, 3.27, 13.17], [13.23, 2.33, 8.43], [1.24, 13.33, 13.91], [5.73, 5.51, 9.6], [12.33, 12.42, 2.25], [2.52, 13.81, 7.72], [9.61, 12.95, 10.44], [2.66, 12.28, 11.14], [7.74, 8.4, 7.99], [1.33, 11.39, 2.4], [0.66, 7.39, 2.83], [2.34, 9.69, 14.36], [6.14, 0.34, 1.49], [7.56, 6.78, 14.52], [9.71, 10.42, 4.61], [4.76, 1.79, 7.11], [6.14, 11.88, 6.8], [5.47, 8.74, 11.63], [7.45, 10.86, 10.78], [11.46, 5.06, 2.32], [3.4, 9.19, 7.69], [11.88, 13.36, 6.31], [6.36, 8.18, 4.07], [0.66, 5.09, 10.76], [11.11, 2.87, 5.68], [2.68, 1.31, 10.59], [3.69, 5.73, 3.54], [8.67, 2.02, 8.82], [7.39, 4.35, 3.57], [0.02, 9.09, 10.33], [0.66, 5.54, 6.63], [13.97, 9.33, 6.0], [10.93, 10.37, 8.6], [11.79, 11.27, 12.65], [7.79, 0.55, 4.82], [11.17, 3.06, 11.22], [9.28, 1.07, 14.47], [0.28, 2.8, 1.28]]}}, "density": {"method": "The volume that VASP's r²SCAN+rVV10 gave after the learned potential's quench.", "known_error": "It was about 4% under the measured density in 32 chalcogenide glasses and films.", "g_per_cm3": 5.46}, "thermal_conductivity": {"method": "Calculated by the harmonic theory of Allen and Feldman, in r²SCAN+rVV10 without spin, by our plane-wave PAW DFT code. That relaxed the cell's atoms again at its volume, to 0.003 eV/Å, and found its force constants by perturbation theory, at 300 eV and Γ. They were interpolated to 4×4×4 wavevectors. The long-ranged forces of the Born charges are left out in this cell, where the filled and empty levels at that k-point, which may be a defect's, lie within 0.5 eV, and the levels there are smeared by 0.05 eV. A mode's diffusivity sums its couplings to the others by the heat flux, and we gave that sum's delta function a Gaussian's standard deviation of 0.32 meV, which is four spacings of the lower half of the modes. The modes have Bose–Einstein statistics, and the structure is frozen at every temperature. Anharmonicity, the long free paths of sound waves, any electrons' heat and a film's interfaces are left out.", "known_error": "It usually reads low, and it failed its check on changes. For about 35 chalcogenide glasses and films at room temperature, it gave a median of about 0.75 of the measured value, and 0.6 to 1.15 for eight in ten. Most bulk selenides read about 0.7, as did Ge₂Sb₂Te₅, the best-measured film, while one laboratory's films and two Te-rich glasses mostly read high. It followed the changes among bulk Ge–Ga–Se glasses, but among like tellurides it did worse than assuming none. Other temperatures are unchecked, and many such glasses soften or crystallise below 600 K.", "at_300_k_w_per_m_k": 0.137, "along_x_y_and_z_at_300_k_w_per_m_k": [0.128, 0.136, 0.149], "by_temperature_w_per_m_k": {"100 K": 0.128, "150 K": 0.134, "200 K": 0.136, "250 K": 0.137, "300 K": 0.137, "400 K": 0.138, "500 K": 0.138, "600 K": 0.139}}, "run_times": ["r²SCAN+rVV10 relaxation, perturbation theory and Allen–Feldman sums in our DFT code (102 atoms): 998 s on 16 vCPUs (AMD EPYC)."]}